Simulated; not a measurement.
{"formula": "Hf2VTe6", "space_group": "C2/m", "property": "relaxed structure and formation energy", "method": {"name": "r²SCAN+rVV10", "program": "dft", "known_error": "On layered crystals in our tests, it missed measured formation enthalpies by 0.08 eV per atom and volumes by 1.9% on average. Its competing phases and elements may have used any of our builds. Put on one zero, their energies agreed within 0.13 meV per atom in nine of ten, but about one magnetic run in fifty ended in another state."}, "notes": ["A learned potential took the relaxation's first steps, and DFT finished it. No distortion of lower symmetry was looked for, except any that an order of spins or orbitals brings, so the crystal may be unstable against one.", "The values with spin–orbit coupling rest on a further run, with no atom moved and the spins started along c. All the others leave it out.", "The hull is built from a list of measured and predicted phases of these elements, in the same method. Most of those were relaxed by a learned potential and then loosely by DFT, which in a few left the potential's cell as it was.", "In our tests the cohesive energies of 22 transition metals missed by 0.4 eV per atom on average, and a compound carries its elements' errors in proportion.", "The states at the Fermi level are averaged over about 0.1 eV.", "A label such as Te1 counts that element's sites, in the structure's order.", "The formation energy is relative to hcp Hf, bcc V and trigonal Te.", "Our list of phases has no other structure of this formula, so none was compared.", "r²SCAN+rVV10 can give a metal moments that are too large, or that the real one lacks, and can choose the wrong order."], "caution": "Some of these results are doubtful; see the notes after them.", "values": {"formation_energy_eV_per_atom": -0.778, "energy_above_hull_meV_per_atom": 58, "cohesive_energy_eV_per_atom": 4.48, "band_gap_eV": 0.0, "states_at_fermi_level_per_eV_per_atom": 0.29, "unenhanced_sommerfeld_coefficient_mJ_per_K2_per_mol_of_atoms": 0.68, "density_g_per_cm3": 7.24, "volume_Å3_per_atom": 29.91, "magnetic_order": "antiferromagnetic", "kind_of_order_is_decided_in_this_method": false, "net_moment_μB_per_formula_unit": 0.0, "formation_energy_with_spin_orbit_eV_per_atom": -0.781, "band_gap_with_spin_orbit_eV": 0.0, "states_at_fermi_level_with_spin_orbit_per_eV_per_atom": 0.31, "dimensions_of_bonding": 2, "is_polar": false, "nearest_neighbours_Å": {"V–Te": 2.77, "Hf–Te": 2.83}, "neighbours": {"Hf": "6 Te at 2.83 to 2.91 Å [HfTe₆ octahedron, angles 84 to 95°]", "V": "6 Te (4 at 2.77 and 2 at 2.80 Å) [VTe₆ octahedron, angles 84 to 96°]", "Te1": "1 V at 2.80 Å and 2 Hf at 2.84 Å", "Te2": "3 Hf (2 at 2.87 and 1 at 2.91 Å)", "Te3": "2 V at 2.77 Å and 1 Hf at 2.83 Å"}, "shortest_distances_of_other_pairs_Å": {"Hf–V": 3.8, "Hf–Hf": 3.86, "V–V": 3.86}, "lowest_mixture_of_other_formulas": [{"formula": "HfTe2", "space_group": "P-3m1", "share_of_atoms": 0.667, "formation_energy_eV_per_atom": -0.981, "structure_is_from": "the Materials Project"}, {"formula": "VTe2", "space_group": "Pa-3", "share_of_atoms": 0.333, "formation_energy_eV_per_atom": -0.547, "structure_is_by_analogy": true}], "energy_above_that_mixture_meV_per_atom": 58}, "structure": {"cell": {"a": 17.776, "b": 3.856, "c": 8.274, "beta": 108.35}, "sites": [["Hf", "4i", 0.3368, 0, 0.6742], ["V", "2a", 0, 0, 0], ["Te", "4i", 0.1651, 0, 0.0747], ["Te", "4i", 0.1648, 0, 0.5845], ["Te", "4i", 0.496, 0, 0.2382]], "relaxed_in": "r²SCAN+rVV10", "before_relaxation": {"source": "a calculated one from the Alexandria database", "space_group": "C2/m", "cell": {"a": 18.465, "b": 3.857, "c": 8.747, "beta": 112.46}, "sites": [["Hf", "4i", 0.3368, 0, 0.6742], ["V", "2a", 0, 0, 0], ["Te", "4i", 0.1616, 0, 0.0823], ["Te", "4i", 0.1665, 0, 0.5746], ["Te", "4i", 0.4975, 0, 0.2266]]}}, "notes_on_the_results": {"notes": ["Through its 6 Te, Hf shares edges with 4 Hf and 2 V. Through its 6 Te, V shares edges with 4 Hf and 2 V.", "The strongest bonds, judged by their lengths, form layers, and the shortest contact between those is Te–Te at 4.05 Å.", "The magnetic order is undecided, since the lowest states are too close to rank with confidence.", "Its electrons could fill whole bands, but these overlap the next by at least 1.12 eV."]}, "run_times": {"relaxation_and_ground_state": ["The learned potential PET-OMat, first guess at the structure, which DFT may not use (9 atoms): 12 s on 4 vCPUs (AMD EPYC).", "r²SCAN+rVV10 single point, 2 runs (9 atoms): 17 s (36 k-points, spin-polarised) and 22 s (135 k-points, light settings) on 4 vCPUs.", "r²SCAN+rVV10 single point, 17 runs (spin-polarised, light settings): from 7 s (9 atoms, 150 k-points) to 4.4 min (36 atoms, 60 k-points) on 16 vCPUs, summing to 9.2 min.", "r²SCAN+rVV10 relaxation, 7 runs (spin-polarised): from 39 s (9 atoms, 432 k-points, 4 steps) to 2.3 min (18 atoms, 216 k-points, 4 steps) on 16 vCPUs, summing to 7.3 min.", "r²SCAN+rVV10 single point with band energies (18 atoms, 216 k-points, bands at 131 k-points, spin-polarised): 86 s on 16 vCPUs (AMD EPYC).", "r²SCAN+rVV10 single point with density of states (18 atoms, 48 k-points, 384-point k-mesh for the density of states, spin-polarised): 49 s on 16 vCPUs (AMD EPYC).", "r²SCAN+rVV10+SOC single point with density of states (18 atoms, 48 k-points, 384-point k-mesh for the density of states): 2.5 min on 16 vCPUs (AMD EPYC).", "Together these used 5.7 vCPU-hours."]}}